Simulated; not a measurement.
{"what": "The passage of one Sr atom through monolayer 1H-MoTe₂ with two Te vacancies, one in each face and as close as they can be.", "series": ["Metals through monolayer 1H-MoTe₂ with two Te vacancies, one in each face and as close as they can be (the metal changes)", "Sr through openings in monolayer 1H-MoTe₂ (the opening changes)", "Sr through sheets with two chalcogen vacancies, one in each face and as close as they can be (the sheet changes)"], "method": "Plane-wave PAW DFT in our DFT code, with a smooth cutoff about 450 eV, Gaussian smearing of 0.01 eV, a dipole correction and a search for lower electronic states at each minimum and top. Structures, and every value that names no other method, are from r²SCAN+rVV10 on Γ alone, at its own lattice constant. The values of HSE06+rVV10, rev-vdW-DF2, RPBE are single points at those structures, and not their own minima or saddles. HSE06's rVV10 has our DFT code's own fitted damping. RPBE has no dispersion. Each value under energies includes the change that r²SCAN+rVV10 gave on a Γ-centred 3×3 k-mesh. The periodic cell is neutral, with one guest, and the sheet free-standing, with no substrate, metal film or field. Energies are static, with no zero-point or thermal terms, and with collinear spin and no spin–orbit coupling.", "search": "The learned potential PET-MAD-S 1.6 proposed the structures: it dropped the atom on up to ten spots of each face (or of one, where they're alike) and put it at 16 random places in the sheet, all within 2.6 Å of the defect's middle, and relaxed 14 ways through, of which 2 had their minima relaxed in DFT. The minima and tops given here were then relaxed in r²SCAN+rVV10, with every atom free and the cell fixed, the tops by a climbing elastic band. The atom was also dropped into the widest channel in r²SCAN+rVV10 itself. The path is the lowest over all those hops, which may be joined through copies by symmetry. Hops that looked far lower than the highest weren't climbed. No path was tried on which the atom stays behind in place of one of the sheet's, so a lower route may exist.", "lab_check": "The barriers are unchecked, as we found no measured one for a metal's passage through a known opening. Against related measurements, mostly on supported sheets or bulk crystals, r²SCAN+rVV10 missed two of our marks. Taking a top under the free atom's energy plus 0.3 eV as passable, it gave 4 of 5 reported outcomes (3 of them inferred with DFT's help), but not the only one that was blocked, Au at bilayer silica. For K on graphene it gave a binding 46% (0.46 eV) stronger, and a height just over 7% lower, than those on graphite, against marks of 25% and 7%. It met our marks on 6 bond lengths in graphene's holes (1.2% off on average; 4 are EXAFS fits of N-doped carbon powders) and on adatoms' sites and magnetism (5 of 6 right, but not Co's site).", "known_errors": "The search can miss a lower path or minimum. A second one, with other random starts and twice the effort, moved 5 of 58 random cases' barriers by over 0.1 eV: one down by 0.4 eV (53%), and four up by 8 to 14%. Another learned potential led DFT to a barrier over 0.1 eV lower in 2 of 27 (by 4 to 5%), and to such a deeper minimum in 1 of 28 (by 7% of its binding). Cells about twice as large moved 10 barriers by 0.05 eV on average (1.5% of their mean, but 45% of the smallest), and their binding energies by up to 7%, though the cases that depend most on the k-mesh weren't among them. In 4 cases VASP, on the same structures, differed by up to 0.02 eV in the barrier (at most 8%) and up to 0.13 eV in the binding energy (29% of that one).", "definitions": "A minimum counts if the guest has pulled none of the sheet's atoms from its place and lies within 3.4 Å of the defect's axis, or else only where no other was found. A landing is the lowest such one that an atom dropped from that side relaxed into, which can lie within the sheet, or at which the proposed paths stopped at over 2.3 Å from the middle on that side, if the way from there has the same top. A barrier is the path's top over that landing, so it leaves out the energy to get away again afterwards. The binding energy is the free atom's and the empty sheet's, less that of the deepest minimum that counts, which needn't lie on the path. A height is over the sheet's middle plane, as that lies about the atom. The solid metal is fcc Sr.", "empty_sheet": {"cell": "Mo21Te40", "unstrained_lattice_constant_A": 3.54, "faces_are_alike": true, "widest_straight_channel_radius_to_the_nuclei_A": 1.87, "cell_moment_muB": {"r²SCAN+rVV10": 0.0, "HSE06+rVV10": 0.0, "rev-vdW-DF2": 0.0, "RPBE": 0.0}, "highest_filled_and_lowest_empty_level_from_the_upper_vacuum_eV": {"r²SCAN+rVV10": [-5.1, -4.03], "HSE06+rVV10": [-5.35, -3.89]}, "about": "This is the lowest form that was found from starts near the plain cut. One whose atoms have hopped to other sites could be lower.", "largest_move_as_the_opening_relaxed_A": 0.45}, "free_atom_moment_muB": {"r²SCAN+rVV10": 0.0, "HSE06+rVV10": 0.0, "rev-vdW-DF2": 0.0, "RPBE": 0.0}, "outcome": "In r²SCAN+rVV10 the opening holds the atom 2.7 eV more tightly than the perfect sheet does, so getting away costs more than passing. In its deepest minimum the guest has opened a bond of the sheet, and pushed one Mo 2.0 Å from its site. That minimum still counts, as each atom keeps at least half of its bonds.", "energies": {"barrier_from_above_eV": {"r²SCAN+rVV10": 1.27, "HSE06+rVV10": 0.53, "rev-vdW-DF2": 1.87, "RPBE": 1.76}, "binding_energy_eV": {"r²SCAN+rVV10": 4.14, "HSE06+rVV10": 5.43, "rev-vdW-DF2": 3.34, "RPBE": 2.6}, "top_over_the_free_atom_eV": {"r²SCAN+rVV10": -2.28, "HSE06+rVV10": -3.1, "rev-vdW-DF2": -1.12, "RPBE": -0.64}, "top_over_the_deepest_minimum_eV": {"r²SCAN+rVV10": 1.86, "HSE06+rVV10": 2.33, "rev-vdW-DF2": 2.22, "RPBE": 1.96}, "deepest_minimum_over_the_solid_metal_eV": {"r²SCAN+rVV10": -2.16}, "top_over_the_solid_metal_eV": {"r²SCAN+rVV10": -0.3}, "deepest_minimum_over_an_adatom_on_the_perfect_sheet_eV": {"r²SCAN+rVV10": -2.71, "HSE06+rVV10": -3.95, "rev-vdW-DF2": -2.41, "RPBE": -2.18}, "top_over_an_adatom_on_the_perfect_sheet_eV": {"r²SCAN+rVV10": -0.86, "HSE06+rVV10": -1.61, "rev-vdW-DF2": -0.19, "RPBE": -0.22}}, "agreement": {"barrier_from_above": "The 4 functionals span 1.34 eV (106% of r²SCAN+rVV10's value), and agree on the sign.", "binding_energy": "The 4 functionals span 2.83 eV (68% of r²SCAN+rVV10's value), and agree on the sign.", "top_over_the_free_atom": "The 4 functionals span 2.46 eV (108% of r²SCAN+rVV10's value), and agree on the sign."}, "rates": {"about": "log₁₀ of the passages a second of an atom at the upper landing, by Arrhenius's law with an assumed, and not calculated, attempt frequency of 10¹³ per second. It leaves out getting away on the far side, and the atom's leaving by easier ways.", "at_100_C": {"r²SCAN+rVV10": -4.2, "HSE06+rVV10": 5.8, "rev-vdW-DF2": -12.3, "RPBE": -10.8, "spread_in_decades": 18.1}, "at_400_C": {"r²SCAN+rVV10": 3.5, "HSE06+rVV10": 9.0, "rev-vdW-DF2": -1.0, "RPBE": -0.2, "spread_in_decades": 10.0}}, "landing_from_above": {"height_A": 2.88, "nearest_neighbours_A": {"Mo": [3.28, 3.37, 3.37], "Te": [3.43, 3.46, 3.51]}, "guest_hirshfeld_moment_muB": 0.0, "guest_bader_charge_e": 1.46, "largest_move_of_a_sheet_atom_A": 0.39, "cell_moment_muB": {"r²SCAN+rVV10": 0.0, "HSE06+rVV10": 0.0, "rev-vdW-DF2": 0.0, "RPBE": 0.0}, "highest_filled_and_lowest_empty_level_from_the_upper_vacuum_eV": {"r²SCAN+rVV10": [-4.25, -3.44], "HSE06+rVV10": [-4.54, -3.34]}}, "deepest_minimum": {"height_A": 0.0, "nearest_neighbours_A": {"Mo": [3.6, 3.6, 3.6], "Te": [3.61, 3.61, 3.61, 3.61, 3.61, 3.61]}, "guest_hirshfeld_moment_muB": 0.0, "guest_bader_charge_e": 1.48, "sheet_bonds_opened": ["Mo–Mo from 2.76 to 6.23 Å", "Mo–Mo from 2.76 to 6.23 Å", "Mo–Mo from 2.76 to 6.23 Å"], "sheet_bonds_made": ["Mo–Mo from 3.86 to 2.65 Å", "Mo–Mo from 3.86 to 2.61 Å", "Mo–Te from 4.87 to 2.85 Å", "Mo–Te from 4.87 to 2.85 Å", "Mo–Mo from 3.86 to 2.65 Å", "Mo–Mo from 3.86 to 2.61 Å", "Mo–Te from 4.87 to 2.85 Å", "Mo–Te from 4.87 to 2.85 Å", "Mo–Mo from 3.86 to 2.65 Å", "Mo–Te from 4.87 to 2.85 Å", "Mo–Te from 4.87 to 2.85 Å", "Mo–Mo from 3.86 to 2.61 Å"], "largest_move_of_a_sheet_atom_A": 2.01, "cell_moment_muB": {"r²SCAN+rVV10": 0.0, "HSE06+rVV10": 0.0, "rev-vdW-DF2": 0.0, "RPBE": 0.0}, "highest_filled_and_lowest_empty_level_from_the_upper_vacuum_eV": {"r²SCAN+rVV10": [-4.74, -3.97], "HSE06+rVV10": [-5.06, -3.77]}}, "top_of_the_path": {"height_A": 2.04, "nearest_neighbours_A": {"Mo": [3.26, 3.27], "Te": [3.33, 3.37, 3.47, 3.49]}, "guest_hirshfeld_moment_muB": 0.0, "guest_bader_charge_e": 1.41, "sheet_bonds_opened": ["Mo–Mo from 2.76 to 5.28 Å", "Mo–Mo from 2.76 to 5.29 Å", "Mo–Mo from 2.76 to 3.78 Å"], "sheet_bonds_made": ["Mo–Mo from 3.86 to 2.62 Å", "Mo–Mo from 3.86 to 2.62 Å", "Mo–Te from 4.87 to 2.87 Å", "Mo–Te from 4.87 to 2.88 Å"], "largest_move_of_a_sheet_atom_A": 2.04, "cell_moment_muB": {"r²SCAN+rVV10": 0.0, "HSE06+rVV10": 0.0, "rev-vdW-DF2": 0.0, "RPBE": 0.0}, "highest_filled_and_lowest_empty_level_from_the_upper_vacuum_eV": {"r²SCAN+rVV10": [-4.34, -3.89], "HSE06+rVV10": [-4.64, -3.87]}, "energy_of_bending_the_sheet_alone_eV": 1.98}, "path": {"about": "From above to below, in r²SCAN+rVV10, without the finer mesh. Energies count from the landing from above, and the images' include the smearing's entropy.", "steps": [{"minimum_eV": 0.0, "height_A": 2.88, "nearest_neighbours_A": {"Mo": [3.28, 3.37, 3.37], "Te": [3.43, 3.46, 3.51]}}, {"hop": "climbed", "top_eV": "at one of its ends", "images_height_A": [2.88, 2.87, 2.86, 2.86, 2.86], "images_eV": [0.0, 0.0, 0.01, 0.02, 0.02], "images_cell_moment_muB": [0, 0, 0, 0, 0]}, {"minimum_eV": 0.02, "height_A": 2.86, "nearest_neighbours_A": {"Mo": [3.3, 3.32, 3.36], "Te": [3.45, 3.46]}}, {"hop": "climbed", "top_eV": 1.02, "images_height_A": [2.86, 2.72, 2.54, 2.42, 2.38], "images_eV": [0.02, 0.24, 0.57, 1.02, 0.56], "images_cell_moment_muB": [0.0, 2.0, 2.0, 2.0, 0.0]}, {"minimum_eV": 0.56, "height_A": 2.38, "nearest_neighbours_A": {"Te": [3.29, 3.3, 3.32, 3.32], "Mo": [3.29, 3.3]}}, {"hop": "climbed", "top_eV": 1.15, "images_height_A": [2.38, 2.21, 2.04, 1.93, 1.27, 0.83, 0.6, -0.0], "images_eV": [0.56, 0.93, 1.15, 1.12, 1.07, 1.05, 0.33, 0.16], "images_cell_moment_muB": [0.0, 0.0, 0.0, 0.0, 0.0, 0.0, 2.0, 2.0]}, {"minimum_eV": 0.16, "height_A": -0.0, "nearest_neighbours_A": {"Mo": [3.29, 3.38, 3.48], "Te": [3.51, 3.51, 3.53, 3.53]}}, {"hop": "climbed", "top_eV": 1.15, "images_height_A": [-0.0, -0.61, -1.02, -1.27, -1.78, -2.04, -2.21, -2.38], "images_eV": [0.16, 0.31, 0.75, 1.07, 1.08, 1.15, 0.93, 0.56], "images_cell_moment_muB": [2.0, 2.0, 2.0, 0.0, 0.0, 0.0, 0.0, 0.0]}, {"minimum_eV": 0.56, "height_A": -2.38, "nearest_neighbours_A": {"Te": [3.29, 3.3, 3.32, 3.32], "Mo": [3.29, 3.3]}}, {"hop": "a copy of another by symmetry", "top_eV": 1.02, "images_height_A": [-2.38, -2.42, -2.54, -2.72, -2.86], "images_eV": [0.56, 1.02, 0.57, 0.24, 0.02], "images_cell_moment_muB": [0.0, 2.0, 2.0, 2.0, 0.0]}, {"minimum_eV": 0.02, "height_A": -2.86, "nearest_neighbours_A": {"Mo": [3.3, 3.32, 3.36], "Te": [3.45, 3.46]}}, {"hop": "a copy of another by symmetry", "top_eV": "at one of its ends", "images_height_A": [-2.86, -2.86, -2.86, -2.87, -2.88], "images_eV": [0.02, 0.02, 0.01, 0.0, 0.0], "images_cell_moment_muB": [0, 0, 0, 0, 0]}, {"minimum_eV": 0.0, "height_A": -2.88, "nearest_neighbours_A": {"Mo": [3.28, 3.37, 3.37], "Te": [3.43, 3.46, 3.51]}}], "crosses_this_far_from_the_axis_A": 0.6, "higher_paths_tops_eV": [1.2]}, "structures": {"about": "Cartesian positions in Å, from r²SCAN+rVV10, of the guest and of 24 of the sheet's atoms about its way.", "cell": [[15.928, 3.065, 0.0], [-10.619, 12.261, 0.0], [0.0, 0.0, 18.0]], "empty": ["Mo -1.38 0.81 0.00", "Mo -3.51 4.02 0.00", "Te -1.70 2.90 1.77", "Te -1.70 2.90 -1.77", "Mo 3.48 -2.01 0.00", "Mo 1.39 0.79 0.00", "Te 3.36 0.02 1.77", "Te 3.36 0.02 -1.77", "Mo 0.00 4.02 0.00", "Te 1.70 2.88 1.77", "Te 1.70 2.88 -1.77", "Mo 5.24 1.03 0.00", "Mo 3.51 4.01 0.00", "Mo -1.73 -5.05 0.00", "Mo -3.48 -2.01 0.00", "Te -1.66 -2.92 1.77", "Te -1.66 -2.92 -1.77", "Mo -5.23 1.04 0.00", "Te -3.35 0.03 1.77", "Te -3.35 0.03 -1.77", "Mo 1.72 -5.05 0.00", "Mo -0.01 -1.60 0.00", "Te 1.65 -2.91 1.77", "Te 1.65 -2.91 -1.77"], "landing_from_above": ["Sr -0.03 0.04 2.86", "Mo -1.65 0.54 -0.06", "Mo -3.54 4.00 0.00", "Te -1.69 2.79 1.66", "Te -1.70 2.81 -1.70", "Mo 3.57 -2.04 0.00", "Mo 1.59 0.69 -0.03", "Te 3.47 -0.02 1.80", "Te 3.49 -0.02 -1.81", "Mo 0.06 4.02 -0.01", "Te 1.72 2.87 1.76", "Te 1.74 2.88 -1.77", "Mo 5.27 1.03 0.01", "Mo 3.53 4.02 0.01", "Mo -1.72 -4.98 0.01", "Mo -3.69 -1.97 0.00", "Te -1.67 -2.76 1.68", "Te -1.68 -2.77 -1.71", "Mo -5.29 1.06 0.00", "Te -3.52 -0.01 1.82", "Te -3.58 0.00 -1.84", "Mo 1.73 -5.00 0.01", "Mo 0.23 -1.50 -0.03", "Te 1.73 -2.89 1.80", "Te 1.74 -2.92 -1.81"], "deepest_minimum": ["Sr 0.00 0.00 0.00", "Mo -3.24 1.55 0.00", "Mo -3.18 4.20 0.00", "Te -1.50 2.78 1.75", "Te -1.50 2.78 -1.75", "Mo 3.41 -2.22 0.00", "Mo 2.96 2.03 0.00", "Te 3.16 -0.09 1.75", "Te 3.16 -0.09 -1.75", "Mo 0.22 4.06 0.00", "Te 1.83 3.41 1.98", "Te 1.83 3.41 -1.98", "Mo 5.23 0.65 0.00", "Mo 3.40 4.61 0.00", "Mo -2.05 -4.85 0.00", "Mo -3.63 -1.84 0.00", "Te -1.66 -2.69 1.75", "Te -1.66 -2.69 -1.75", "Mo -5.69 0.64 0.00", "Te -3.87 -0.12 1.98", "Te -3.87 -0.12 -1.98", "Mo 2.29 -5.25 0.00", "Mo 0.28 -3.58 0.00", "Te 2.04 -3.29 1.98", "Te 2.04 -3.29 -1.98"], "top_of_the_path": ["Sr -0.31 0.18 2.05", "Mo -3.16 1.80 0.04", "Mo -3.38 4.40 0.01", "Te -1.70 3.20 1.87", "Te -1.68 3.12 -1.78", "Mo 3.46 -2.01 -0.02", "Mo 2.06 1.00 -0.03", "Te 3.55 -0.08 1.90", "Te 3.55 -0.07 -1.94", "Mo 0.09 4.15 0.01", "Te 1.74 3.00 1.85", "Te 1.73 3.01 -1.85", "Mo 5.30 0.85 -0.01", "Mo 3.44 4.09 0.00", "Mo -1.77 -5.02 0.00", "Mo -3.54 -2.09 0.01", "Te -1.70 -2.98 1.84", "Te -1.72 -2.97 -1.84", "Mo -5.54 0.70 0.01", "Te -3.66 -0.11 1.90", "Te -3.60 -0.09 -1.82", "Mo 1.92 -5.07 -0.01", "Mo 0.20 -2.29 -0.03", "Te 1.86 -3.09 1.89", "Te 1.86 -3.09 -1.94"]}, "run_times": ["relaxation with r²SCAN+rVV10 in our DFT code (3 atoms): 9 s on 8 vCPUs (AMD EPYC).", "starting structures, relaxed by the learned potential PET-MAD-S 1.6 (61 atoms): 36 s on 4 vCPUs (AMD EPYC).", "r²SCAN+rVV10 relaxations in our DFT code, with searches for lower electronic states, 22 runs (61 to 62 atoms): 117 to 1,117 s each on 16 vCPUs (AMD EPYC, AMD EPYC 9755, Intel Xeon).", "a search for resting places and paths, by the learned potential PET-MAD-S 1.6 (62 atoms): 1,125 s on 8 vCPUs (AMD EPYC).", "r²SCAN+rVV10 climbing elastic band in our DFT code, with a search for lower electronic states at its top, 8 runs (62 atoms): 107 to 5,467 s each on 16 vCPUs (AMD EPYC, AMD EPYC 9755, Intel Xeon, Intel Xeon Platinum 8488C).", "single points in our DFT code, with searches for lower electronic states, by r²SCAN+rVV10, rev-vdW-DF2, RPBE, 5 runs (1 to 62 atoms): 79 to 2,001 s each on 16 vCPUs (AMD EPYC, AMD EPYC 9755, Intel Xeon).", "HSE06+rVV10 single point in our DFT code, started from r²SCAN+rVV10's, with searches for lower electronic states, 3 runs (62 atoms): 44 to 122 s each on one H100.", "single points in our DFT code, with searches for lower electronic states, by r²SCAN+rVV10 (61 atoms): 354 s on 16 vCPUs (Intel Xeon).", "HSE06+rVV10 single point in our DFT code, started from r²SCAN+rVV10's, with searches for lower electronic states, 2 runs (1 to 61 atoms): 13 to 58 s each on one H200.", "r²SCAN+rVV10 relaxation of the solid metal in our DFT code (1 atoms): 110 s on 8 vCPUs (AMD EPYC)."]}